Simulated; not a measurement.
{"formula": "Y4AuGa12", "space_group": "Im-3m", "property": "orbital make-up of the electronic states", "method": {"name": "r²SCAN, with Löwdin's projections of the states", "program": "our DFT code", "known_error": "In our tests on 61 crystals, our DFT code and VASP agreed within 0.05 eV on a centre and 1 point on a share nine times in ten, but another choice of orbitals often changes a share by 10 to 60% of itself, and typically moves a centre by 0.1 eV, or by 0.3 for an early metal's d and 0.7 for a metal's p."}, "notes": ["Our DFT code projects the states on free atoms' orbitals, made orthogonal by Löwdin's method, and our own script averages over energy, so counts and shares are approximate.", "A shell's centre is the mean energy of the middle 80% of its filled states, over all its element's atoms, and its marks are the means around their 10% and 90% points. Its count includes its share of the bonds, so a formally empty shell has one too.", "Energies are from the Fermi level, and states are counted down to −12 eV, or −17 for Y 4d, Ga 4s and Ga 4p. A shell may have gaps between its marks, so its centre is a mean and needn't be a level. Weight in a distant band can pull a mark far out, and the centre too.", "Densities of states are of both spins, and are converged to about 5%, except beside narrow peaks and in dips. Those at the Fermi level are averaged over about 0.1 eV, so beside a steep edge they take in its tail.", "The rest of the states lies in shells that aren't named, such as most elements' outer s, or in no orbital, as between the atoms. Most metals' empty p shells aren't projected on, so their neighbours' counts and shares take in part of that weight.", "The d shell of Y is wide enough to take in part of the neighbours' states, so its weight in the filled states and at the Fermi level can be too high.", "These states are calculated without spin–orbit coupling, which would split Au 5d."], "structure": {"cell": {"a": 8.626}, "sites": [["Y", "8c", 0.25, 0.25, 0.25], ["Au", "2a", 0, 0, 0], ["Ga", "12d", 0.25, 0, 0.5], ["Ga", "12e", 0.3056, 0, 0]], "relaxed_in": "r²SCAN", "starting_structure": "a calculated one from the Alexandria database"}, "values": {"filled_shells": {"Y 4d": {"electrons_per_atom": 2.3, "centre_eV": -2.83, "lower_mark_eV": -7.2, "upper_mark_eV": -0.7}, "Au 5d": {"electrons_per_atom": 9.5, "centre_eV": -5.79, "lower_mark_eV": -7.0, "upper_mark_eV": -4.4}, "Ga 4s": {"electrons_per_atom": 1.1, "centre_eV": -6.54, "lower_mark_eV": -10.1, "upper_mark_eV": -2.1}, "Ga 4p": {"electrons_per_atom": 2.1, "centre_eV": -3.66, "lower_mark_eV": -8.4, "upper_mark_eV": -1.0}}, "states_at_the_fermi_level_per_eV_per_atom": 0.3, "mean_states_per_eV_per_atom_in_ranges_from_the_fermi_level": {"−1.5 to 0 eV": 0.35, "−0.3 to 0 eV": 0.21, "0 to 0.3 eV": 0.34, "0 to 1.5 eV": 0.36}, "shares_at_the_fermi_level_percent": {"Ga 4p": 46, "Y 4d": 33, "Ga 4s": 16, "Au 5d": 1, "the rest": 4}, "states_at_the_fermi_level_per_eV_per_atom_of_its_element": {"Y 4d": 0.43, "Au 5d": 0.063, "Ga 4s": 0.067, "Ga 4p": 0.2}}, "ground_state": {"method": "r²SCAN", "program": "our DFT code", "energy_above_hull_meV_per_atom": 10, "magnetic_order": "none"}, "notes_on_the_results": {"notes": ["Within 1.5 eV of the Fermi level the density of states, per eV and atom and averaged over about 0.1 eV, is highest (0.59) at −1.40 eV. Within 1.5 eV of the Fermi level it is lowest (0.14) at −0.25 eV."]}, "run_times": {"this_property": ["Our DFT code, r²SCAN single point with density of states (17 atoms, 6×6×6 k-mesh, 11×11×11 k-mesh for the density of states): 20 s on 16 vCPUs (AMD EPYC)."]}}